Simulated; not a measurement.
{"formula": "K2AsS3", "space_group": "C2/m", "property": "band gap", "method": {"name": "HSE06, without phonons or spin–orbit coupling, but for the values that name the coupling", "program": "dft", "known_error": "In our tests on 150 semiconductors to which it gave 1 to 4 eV, HSE06 missed the measured gap by 0.3 eV on average, and was up to about 1 eV too narrow in ionic ones."}, "notes": ["Coordinates of k are in the reciprocal axes of the conventional cell."], "structure": {"cell": {"a": 7.521, "b": 12.078, "c": 8.29, "beta": 106.99}, "sites": [["K", "4g", 0, 0.1571, 0], ["K", "4h", 0, 0.3054, 0.5], ["As", "4i", 0.443, 0, 0.8408], ["S", "4i", 0.3127, 0, 0.2452], ["S", "8j", 0.2198, 0.3516, 0.2284]], "relaxed_in": "r²SCAN+rVV10", "starting_structure": "a calculated one, made by putting other elements into a structure from the Materials Project or the Crystallography Open Database and relaxing it with the learned potential PET-OMat"}, "values": {"band_gap_eV": 3.03, "gap_type": "indirect", "valence_top_at": "zone-boundary point k = (0.5, 0.5, −0.5)", "conduction_bottom_at": "zone-boundary point k = (0, 0, 0.5)", "least_direct_gap_eV": 3.1, "least_direct_gap_at": "zone-boundary point k = (0, 0, 0.5)", "band_gap_with_spin_orbit_eV": 3.03}, "ground_state": {"method": "r²SCAN+rVV10", "program": "dft", "energy_above_hull_meV_per_atom": 33, "band_gap_eV": 2.32, "magnetic_order": "none"}, "notes_on_the_results": {"notes": ["Spin–orbit coupling doesn't change the gap in r²SCAN on this structure, and so is taken not to change HSE06's."]}, "run_times": {"this_property": ["HSE06 single point with band energies (12 atoms, 24 k-points, bands at 4 k-points): 29 s on 16 vCPUs (Intel Xeon).", "r²SCAN single point, 2 runs (12 atoms): 13 s (24 k-points) and 20 s (108 k-points) on 4 vCPUs (Intel Xeon).", "r²SCAN single point with band energies, 2 runs (12 atoms, 24 k-points): 7 s (bands at 47 k-points) and 9 s (bands at 77 k-points) on 16 vCPUs (Intel Xeon).", "r²SCAN single point with band energies (12 atoms, 24 k-points, bands at 10 k-points): 10 s on 4 vCPUs (Intel Xeon).", "r²SCAN+SOC single point with band energies (12 atoms, 24 k-points, with a search for the band edges over many further k-points): 33 s on 16 vCPUs (Intel Xeon).", "Together these used 24 vCPU-minutes.", "Of these, the runs added for a study of the band edges with spin–orbit coupling (methods run: r²SCAN, r²SCAN+SOC) used 16 vCPU-minutes.", "A calculation may also rest on runs that weren't added for it."]}}